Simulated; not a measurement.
{"formula": "MnPd2Zn", "space_group": "I4/mmm", "property": "optical response and colour of a metal", "method": {"name": "r²SCAN", "program": "dft", "known_error": "In our tests on 21 metals, its reflectance near 633 nm missed the measured one by 4 percentage points in the median, but by 19 to 28 in copper, TiN and AuAl₂, and in an earlier test by 38 in VN."}, "notes": ["The spectrum is that of independent particles, without local fields or spin–orbit coupling. The free electrons' damping isn't calculated, but taken as 0.1 eV. The transitions between bands are smeared by 0.1 eV, and their lifetimes, which would smooth peaks and dips, are left out.", "A reflectance is a flat surface's at normal incidence, and the colour is that of its mirror reflection in daylight. They and ε are means over polarisations. The film is free-standing and has that mean ε, and the sunlight is AM1.5G. The sphere is far smaller than the wavelength, and a value for a range is a mean over photon energy.", "These are the figures of the magnetic order that is given, and can change much with that order. The plasma energy and colour can be far off if the moments are false.", "The lowest plasmon is taken as the first energy at which ε₁ rises through zero with an ε₂ under 2, or under 5 if that zero is sharp.", "The remaining notes are on the crystal's structure and ground state.", "r²SCAN can give a metal moments that are too large, or that the real one lacks, and can choose the wrong order."], "caution": "The crystal's structure or ground state is in some doubt; see the notes after the results.", "structure": {"cell": {"a": 4.063, "c": 6.955}, "sites": [["Mn", "2a", 0, 0, 0], ["Pd", "4d", 0, 0.5, 0.25], ["Zn", "2b", 0, 0, 0.5]], "relaxed_in": "r²SCAN", "starting_structure": "a calculated one from the Materials Project"}, "values": {"unscreened_plasma_energy_of_free_electrons_eV": 3.52, "least_unscreened_plasma_energy_over_polarisations_eV": 3.4, "polarisation_of_plasmon_and_onset": "none, as they are those of the mean ε", "lowest_plasmon_eV": null, "interband_onset_eV": null, "reflectance_percent": {"450 nm": 62, "550 nm": 62, "633 nm": 62, "650 nm": 62}, "permittivity_at_633_nm": {"ε1": -4.4, "ε2": 28}, "interband_ε2": {"0.5 eV": 26, "0.75 eV": 51, "1 eV": 44, "1.25 eV": 43, "1.5 eV": 41, "2 eV": 28, "3 eV": 12, "5 eV": 6.2}, "plasmonic_quality_−ε1/ε2_at_633_nm": 0.15, "colour_CIELAB": {"L*": 83, "a*": 0, "b*": 0, "C*": 0}, "sunlight_absorbed_by_an_opaque_piece_percent": 37, "daylight_through_a_10_nm_film_percent": 17, "width_of_hyperbolic_range_eV": 0.0, "absorption_of_a_small_sphere_in_water_um2_per_um3": {"400 to 700 nm": 13, "700 to 1350 nm": 3.5}, "mean_interband_ε2_from_800_to_2500_nm": 44}, "ground_state": {"method": "r²SCAN", "program": "dft", "energy_above_hull_meV_per_atom": 4, "magnetic_order": "antiferromagnetic"}, "notes_on_the_results": {"notes": ["The free electrons' plasma energy is 3.52 eV (3.4 across c and 3.7 along c). The mean ε₁ first rises through zero at 0.44 eV, but with an ε₂ of 35 that is too damped to count as a plasmon. The mean ε has no plasmon up to 24 eV.", "Up to 8 eV, the mean ε₂ of the transitions between bands has a local peak of 51 at 0.8 eV. It is already over 1 at 0.3 eV, the lowest energy that is looked at, so no onset is given.", "At 633 nm, depending on the polarisation, it reflects 59% across c and 68% along c, a contrast of 9 points.", "The absorption of a small sphere of it in water has no strong, clear peak between 0.5 and 5 eV, but rises to 69 μm² per μm³ by 5 eV. The sphere's plasmon needs ε₁ near −3.5 and a small ε₂.", "From 1.40 eV to 1.50 eV, ε₁ is negative for one polarisation and positive for another. But to count as hyperbolic it has to be larger in size than ε₂ in both, and no such range is 0.05 eV wide. Within that stretch it comes nearest at 1.43 eV, where ε is 3.8 + 41i across c and −5.0 + 57i along c.", "The remaining notes are on the crystal's structure and ground state.", "The crystal's relaxation began in space group Fm-3m with 4 atoms in the primitive cell, and didn't keep that symmetry.", "Against the structure on which the magnetic orders were first compared, the lowest one's relaxation strains the crystal by up to 12.5%."]}, "run_times": {"this_property": ["r²SCAN single point with independent-particle optics (8 atoms, 2,048 k-points, 131 bands, k·p interpolation between the k-points, spin-polarised): 3.9 min on 16 vCPUs (Intel Xeon)."]}}